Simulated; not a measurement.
{"formula": "K2Li(NH2)3", "space_group": "P4_2/m", "property": "phonon spectrum", "method": {"name": "harmonic phonons by finite displacements in r²SCAN", "program": "The DFT code for the forces and phonopy 4.13 for the interpolation, with our own scripts for the force constants and sums", "known_error": "In our tests of r²SCAN on insulators without moments, the highest optical frequency at Γ, without any longitudinal shift, was typically 1.3% from the measured one (91 crystals) and the entropy at 298 K 1.2% (62), with nine in ten within about 6 and 4%, but one soft polar mode was 30% too low."}, "notes": ["The force constants are from frozen waves at 6 distinct wavevectors, on a superlattice that is at least 13 Å across.", "The LO–TO splitting is from Born charges and ε∞ found by perturbation theory with r²SCAN.", "The sums over the modes are given whether or not the crystal survives to each temperature, and leave out anharmonicity and thermal expansion.", "An instability between the calculated wavevectors could be missed, as could a weak one to a uniform strain.", "The Debye temperature is that of a Debye spectrum with the same mean frequency, and can lie far from the usual one, which rests on the sound waves.", "The dispersion's lines are in the reciprocal axes of the conventional cell, and run from Γ up to the wave that doubles the primitive cell. A point with * is interpolated, which is least sure for the lowest branches, and can make a real mode imaginary. At ζ = 0 the longitudinal modes have their shift for that direction. Only the lowest and the highest modes are listed, and … stands for the rest.", "The remaining notes are on the crystal's structure and ground state.", "The gap in r²SCAN is typically 20 to 30% too narrow, by our tests."], "structure": {"cell": {"a": 6.843, "c": 11.667}, "sites": [["K", "2a", 0, 0, 0], ["K", "2f", 0.5, 0.5, 0.25], ["K", "4i", 0, 0.5, 0.1531], ["Li", "4j", 0.3613, 0.3503, 0], ["N", "4j", 0.2979, 0.6457, 0], ["N", "8k", 0.1968, 0.7157, 0.3511], ["H", "8k", 0.0648, 0.6563, 0.3731], ["H", "8k", 0.1585, 0.8181, 0.2913], ["H", "8k", 0.2635, 0.3231, 0.4319]], "relaxed_in": "r²SCAN", "starting_structure": "a measured one from the Crystallography Open Database"}, "values": {"has_imaginary_modes": false, "highest_frequency_cm-1": 3457, "optical_frequencies_at_gamma_cm-1": [59, 59, 67, 67, 71, 78, 85, 85, 91, 91, 91, 98, 103, 103, 104, 117, 117, 119, 124, 125, 131, 133, 133, 138, 141, 141, 145, 145, 153, 155, 155, 165, 165, 170, 174, 174, 174, 174, 175, 189, 192, 199, 200, 209, 218, 233, 233, 233, 233, 241, 246, 256, 257, 259, 259, 269, 271, 271, 277, 277, 282, 292, 295, 311, 323, 323, 323, 330, 345, 345, 352, 353, 365, 376, 402, 409, 409, 412, 412, 417, 430, 430, 439, 439, 440, 442, 442, 445, 457, 487, 487, 492, 501, 501, 504, 510, 528, 543, 573, 581, 581, 588, 597, 602, 606, 1533, 1540, 1541, 1541, 1547, 1547, 1559, 1562, 1564, 1564, 1569, 1582, 3370, 3370, 3370, 3370, 3371, 3372, 3373, 3373, 3381, 3381, 3382, 3382, 3451, 3451, 3452, 3452, 3452, 3454, 3454, 3455, 3455, 3455, 3456, 3457], "frequencies_at_zone_boundary_cm-1": {"Z": [31, 31, 41, 41, 59, 59, 73, 73, 80, 80, 81, 81, 94, 94, 97, 97, 106, 106, 118, 118, 123, 123, 134, 134, 137, 137, 142, 142, 146, 146, 148, 148, 152, 152, 163, 163, 171, 171, 177, 177, 179, 179, 189, 189, 203, 203, 224, 224, 230, 230, 233, 233, 246, 246, 257, 257, 258, 258, 274, 274, 278, 278, 289, 289, 297, 297, 307, 307, 323, 323, 342, 342, 350, 350, 368, 368, 407, 407, 409, 409, 413, 413, 425, 425, 432, 432, 436, 436, 451, 451, 451, 451, 485, 485, 497, 497, 500, 500, 521, 521, 558, 558, 581, 581, 600, 600, 609, 609, 1536, 1536, 1541, 1541, 1546, 1546, 1560, 1560, 1564, 1564, 1577, 1577, 3370, 3370, 3370, 3370, 3372, 3372, 3373, 3373, 3381, 3381, 3382, 3382, 3451, 3451, 3452, 3452, 3453, 3453, 3455, 3455, 3455, 3455, 3456, 3456], "M": [45, 59, 69, 70, 70, 74, 77, 80, 86, 86, 87, 87, 91, 93, 102, 103, 103, 106, 108, 108, 119, 119, 126, 128, 128, 136, 137, 137, 145, 145, 156, 158, 159, 159, 162, 163, 164, 164, 182, 190, 190, 192, 194, 194, 196, 200, 203, 209, 230, 232, 232, 233, 234, 234, 243, 244, 251, 267, 267, 269, 269, 271, 288, 288, 295, 296, 304, 317, 328, 328, 331, 355, 355, 358, 358, 359, 369, 393, 410, 411, 411, 417, 418, 418, 422, 422, 423, 439, 450, 450, 459, 459, 468, 468, 473, 501, 521, 531, 564, 564, 572, 577, 577, 585, 592, 602, 602, 602, 1526, 1530, 1549, 1549, 1549, 1549, 1556, 1560, 1564, 1568, 1577, 1577, 3370, 3371, 3371, 3372, 3372, 3372, 3372, 3372, 3381, 3382, 3382, 3382, 3450, 3451, 3452, 3452, 3452, 3453, 3455, 3455, 3455, 3455, 3457, 3457], "X": [53, 56, 60, 60, 64, 70, 71, 76, 79, 85, 87, 94, 98, 98, 99, 105, 108, 109, 111, 112, 117, 123, 123, 127, 130, 135, 135, 136, 142, 147, 148, 153, 156, 158, 165, 168, 168, 174, 177, 180, 182, 192, 193, 196, 198, 204, 205, 218, 233, 233, 234, 236, 238, 243, 244, 251, 252, 267, 272, 275, 277, 285, 288, 290, 294, 294, 300, 301, 310, 330, 343, 343, 352, 354, 357, 359, 366, 401, 404, 406, 417, 418, 420, 423, 430, 433, 435, 445, 448, 452, 462, 462, 464, 478, 499, 512, 517, 520, 528, 543, 553, 567, 580, 581, 594, 595, 602, 603, 1528, 1535, 1542, 1548, 1548, 1550, 1556, 1559, 1566, 1566, 1575, 1578, 3370, 3370, 3370, 3372, 3372, 3372, 3372, 3373, 3381, 3381, 3382, 3382, 3451, 3451, 3452, 3452, 3452, 3452, 3455, 3455, 3455, 3456, 3457, 3457], "A": [55, 55, 68, 68, 70, 70, 74, 74, 83, 83, 88, 88, 94, 94, 103, 103, 107, 107, 115, 115, 119, 119, 127, 127, 128, 128, 137, 137, 145, 145, 156, 156, 158, 158, 164, 164, 165, 165, 184, 184, 188, 188, 196, 196, 197, 197, 205, 205, 230, 230, 235, 235, 236, 236, 247, 247, 255, 255, 267, 267, 275, 275, 286, 286, 295, 295, 307, 307, 325, 325, 347, 347, 358, 358, 361, 361, 386, 386, 410, 410, 415, 415, 418, 418, 423, 423, 423, 423, 438, 438, 466, 466, 470, 470, 496, 496, 523, 523, 557, 557, 581, 581, 586, 586, 594, 594, 599, 599, 1528, 1528, 1548, 1548, 1551, 1551, 1558, 1558, 1566, 1566, 1576, 1576, 3370, 3370, 3372, 3372, 3372, 3372, 3372, 3372, 3382, 3382, 3382, 3382, 3450, 3450, 3452, 3452, 3452, 3452, 3455, 3455, 3455, 3455, 3457, 3457], "R": [56, 56, 58, 60, 69, 71, 73, 77, 77, 81, 90, 90, 94, 99, 101, 104, 107, 110, 111, 112, 114, 127, 127, 129, 131, 134, 135, 138, 141, 144, 145, 153, 158, 159, 162, 166, 167, 172, 181, 183, 186, 189, 197, 197, 198, 200, 203, 213, 232, 234, 235, 237, 238, 243, 246, 251, 256, 265, 269, 276, 278, 285, 286, 287, 298, 298, 300, 300, 310, 326, 341, 342, 346, 359, 361, 367, 385, 386, 400, 411, 417, 417, 418, 418, 423, 433, 437, 444, 444, 450, 456, 473, 476, 479, 496, 511, 520, 521, 525, 545, 554, 565, 582, 584, 595, 595, 597, 601, 1531, 1531, 1543, 1547, 1549, 1550, 1556, 1560, 1566, 1566, 1575, 1577, 3370, 3370, 3370, 3372, 3372, 3372, 3373, 3373, 3381, 3381, 3382, 3382, 3451, 3451, 3451, 3452, 3452, 3453, 3455, 3455, 3455, 3456, 3457, 3457]}, "dispersion_cm-1": {"(ζ, 0, 0)": {"ζ = 0": [0, 0, 0, 59, 60, 67, 67, 71, 78, 85, 85, 91, 91, 98, 100, 103, 104, 104, 117, 117, "…", 3454, 3455, 3455, 3455, 3456, 3457], "ζ = 1/4*": [31, 35, 54, 60, 66, 67, 70, 74, 78, 85, 86, 88, 93, 95, 101, "…", 3455, 3455, 3455, 3455, 3457, 3457], "ζ = 1/2": [53, 56, 60, 60, 64, 70, 71, 76, 79, 85, 87, 94, 98, 98, 99, "…", 3455, 3455, 3455, 3457, 3457]}, "(ζ, ζ, 0)": {"ζ = 0": [0, 0, 0, 59, 60, 67, 67, 71, 78, 85, 85, 91, 91, 98, 100, 103, 104, 104, 117, 117, "…", 3454, 3455, 3455, 3455, 3456, 3457], "ζ = 1/4*": [44, 45, 54, 67, 68, 69, 74, 75, 78, 83, 85, 92, 93, 94, 99, "…", 3455, 3455, 3455, 3457, 3457], "ζ = 1/2": [45, 59, 69, 70, 70, 74, 77, 80, 86, 86, 87, 87, 91, 93, 102, 103, 103, 106, 108, 108, "…", 3453, 3455, 3455, 3455, 3455, 3457, 3457]}, "(0, 0, ζ)": {"ζ = 0": [0, 0, 0, 59, 59, 67, 67, 78, 80, 85, 85, 91, 91, 91, 98, 103, 103, 106, 117, 117, 119, 124, 125, "…", 3454, 3455, 3455, 3455, 3456, 3457], "ζ = 1/4*": [18, 18, 31, 51, 51, 71, 71, 80, 80, 82, 82, 83, 93, 93, 94, 103, 104, 104, 117, 117, 121, 124, "…", 3453, 3455, 3455, 3455, 3455, 3457, 3457], "ζ = 1/2": [31, 31, 41, 41, 59, 59, 73, 73, 80, 80, 81, 81, 94, 94, 97, 97, 106, 106, 118, 118, 123, 123, 134, 134, 137, 137, 142, 142, 146, 146, "…", 3452, 3452, 3453, 3453, 3455, 3455, 3455, 3455, 3457, 3457]}}, "density_of_states": {"bin_width_cm-1": 200, "percent_of_modes": [31, 23, 20, 1, 0, 0, 0, 8, 0, 0, 0, 0, 0, 0, 0, 0, 8, 8]}, "mean_frequency_cm-1": 906, "mean_frequency_by_element_cm-1": {"K": 119, "Li": 371, "N": 376, "H": 1522}, "debye_temperature_of_the_mean_frequency_K": 1738, "widest_gap_cm-1": 1788, "branch_groups": [{"branches": 108, "range_cm-1": [0, 610], "kinetic_energy_percent": {"H": 36, "N": 31, "K": 22, "Li": 11}}, {"branches": 12, "range_cm-1": [1526, 1582], "kinetic_energy_percent": {"H": 92}}, {"branches": 8, "range_cm-1": [3370, 3373], "kinetic_energy_percent": {"H": 96}}, {"branches": 4, "range_cm-1": [3381, 3382], "kinetic_energy_percent": {"H": 96}}, {"branches": 12, "range_cm-1": [3450, 3457], "kinetic_energy_percent": {"H": 92}}], "zero_point_energy_meV_per_atom": 168.5, "vibrational_free_energy_meV_per_atom": {"50 K": 168, "100 K": 166, "200 K": 157, "298 K": 141, "600 K": 61, "1000 K": -88}, "vibrational_entropy_J_per_K_mol_atoms": {"50 K": 1.7, "100 K": 5.5, "200 K": 12.9, "298 K": 18.7, "600 K": 30.8, "1000 K": 40.8}, "isochoric_heat_capacity_J_per_K_mol_atoms": {"50 K": 3.4, "100 K": 7.9, "200 K": 13.3, "298 K": 15.8, "600 K": 18.7, "1000 K": 20.5}, "isochoric_specific_heat_at_298_K_J_per_g_K": 1.42, "mean_on_site_force_constant_N_per_m": {"K": 43, "Li": 63, "N": 490, "H": 244}, "rms_displacement_along_one_axis_at_298_K_Å": {"K": 0.157, "Li": 0.15, "N": 0.157, "H": 0.249}, "rms_displacement_along_one_axis_at_0_K_Å": {"K": 0.067, "Li": 0.091, "N": 0.082, "H": 0.174}, "rms_displacement_by_axis_at_298_K_Å": {"K": {"c": 0.165, "perpendicular to c": 0.153}, "Li": {"c": 0.157, "perpendicular to c": 0.147}, "N": {"c": 0.16, "perpendicular to c": 0.156}, "H": {"c": 0.256, "perpendicular to c": 0.246}}}, "ground_state": {"method": "r²SCAN", "program": "dft", "energy_above_hull_meV_per_atom": 2, "magnetic_order": "none"}, "notes_on_the_results": {"notes": ["The optical frequencies at Γ are without the shift of the longitudinal modes, which takes none above the highest.", "The zone's boundary is listed only where a wave doubles the cell. The softest mode there has 60% of its kinetic energy on K and 31% on N, and moves the atoms mostly perpendicular to c."]}, "run_times": {"this_property": ["r²SCAN single point, 176 runs: from 8 s (48 atoms, 32 k-points) to 32 s (96 atoms, 16 k-points) on 16 vCPUs, summing to 55 min.", "r²SCAN DFPT permittivity and Born charges with their ground state (48 atoms, 36 k-points, further k-points of its own for the field's response): 23 s on 16 vCPUs (AMD EPYC).", "phonopy, phonon spectrum and thermal properties from given force constants (48 atoms): 11 s on 4 vCPUs (AMD EPYC).", "phonopy, phonon density of states from given force constants (48 atoms): 5 s on 4 vCPUs (AMD EPYC).", "phonopy, phonon dispersion from given force constants (48 atoms): 2 s on 4 vCPUs (AMD EPYC).", "Together these used 15 vCPU-hours."]}}